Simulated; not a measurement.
{"formula": "LaIrGeO", "space_group": "P4/nmm", "property": "plasma frequency and Fermi velocity", "method": {"name": "r²SCAN", "program": "The DFT code and BoltzTraP2 26.3.1", "known_error": "In our tests on 28 metals, its plasma frequencies missed the measured ones by 13% in the median and were mostly too high, most of all in the magnets Fe and FeSn, at 1.7 and 2.6 times the measured."}, "notes": ["BoltzTraP2 interpolated the bands from 354 irreducible k-points. The sums over the Fermi surface are at 300 K, without spin–orbit coupling. The plasma frequency is Drude's, unscreened. All electrons are taken to have one mean free path λ, which isn't calculated. Correlations that make electrons heavier are left out."], "values": {"plasma_frequency_eV": 2.54, "rms_fermi_velocity_1e5_m_per_s": 5.03, "resistivity_times_mean_free_path_1e-16_ohm_m2": 41.7, "lowest_plasma_frequency_eV": 0.68, "highest_plasma_frequency_eV": 3.08, "resistivity_times_mean_free_path_along_best_axis_1e-16_ohm_m2": 29.3, "resistivity_times_mean_free_path_along_worst_axis_1e-16_ohm_m2": 275}, "structure": {"origin_choice": 2, "cell": {"a": 4.121, "c": 8.703}, "sites": [["La", "2c", 0.25, 0.25, 0.3625], ["Ir", "2a", 0.75, 0.25, 0], ["Ge", "2c", 0.25, 0.25, 0.8471], ["O", "2b", 0.75, 0.25, 0.5]], "relaxed_in": "r²SCAN", "starting_structure": "a calculated one from the Alexandria database"}, "ground_state": {"method": "r²SCAN", "program": "dft", "energy_above_hull_meV_per_atom": 0, "magnetic_order": "none"}, "notes_on_the_results": {"notes": ["The plasma frequency is 3.08 eV in the ab plane and 0.68 along c, with a root mean square of 2.54. On their own k-mesh, these sums have 0.18 states per eV and atom at the Fermi level.", "The resistivity times λ is 29.3 × 10⁻¹⁶ Ω m² in the ab plane and 275 along c, with a harmonic mean of 41.7."]}, "run_times": {"this_property": ["r²SCAN single point with band energies, 2 runs (8 atoms, 294 k-points): 13 s (bands at 60 k-points) and 16 s (bands at 147 k-points) on 4 vCPUs (AMD EPYC).", "r²SCAN single point with band energies, 3 runs (8 atoms, 294 k-points): from 9 s (bands at 354 k-points) to 10 s (bands at 320 k-points) on 16 vCPUs (AMD EPYC), summing to 29 s.", "BoltzTraP2, band interpolation and Boltzmann transport, 3 runs (8 atoms, 6 bands): from 3 s (60 irreducible k-points) to 4 s (354 irreducible k-points) on 4 vCPUs (Intel Xeon), summing to 10 s.", "Together these used 10 vCPU-minutes."]}}